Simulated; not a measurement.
{"formula": "MgZnSe2", "space_group": "Pna2_1", "property": "point defect", "of": {"defect": "Li on Mg's site"}, "method": {"name": "r²SCAN+rVV10 supercell at one k-point, searched from several starting structures in PBEsol, corrected for its size, and set against HSE06's band edges", "program": "VASP 6.6.1, with our DFT code for the band edges and the permittivity, and pydefect 0.10.1 for the correction", "known_error": "Twenty-four acceptors' levels were 0.26 eV from measured ones on average, and mostly too deep, and localised holes were up to 0.8 eV too deep; formation energies were 0.5 eV off for Schottky and Frenkel pairs, nearly all in halides, and a like calculation of neutral oxygen vacancies was 0.8 eV off."}, "notes": ["Charges from +1 to −1 were calculated, in a supercell of 48 atoms whose images lie 9.7 Å apart. There, at one mean-value k-point, away from Γ, VASP relaxed nine defect structures with PBEsol, and then, with r²SCAN+rVV10, the best at each charge that the defect held. A relaxation stops, often at its first step in the second functional, once it is predicted to gain under 4 meV more in the first or 8 meV in the second, and that gain is counted. One that runs out of steps may have up to 50 meV left. The size correction (after Kumagai and Oba) uses a static permittivity of 7.7 to 8.1 by axis.", "The remaining notes are on the crystal's structure and ground state.", "The gap in r²SCAN+rVV10 is typically 20 to 30% too narrow, by our tests."], "caution": "Some of these results are doubtful; see the notes after them.", "structure": {"cell": {"a": 7.081, "b": 8.201, "c": 6.677}, "sites": [["Mg", "4a", 0.0867, 0.1235, 0], ["Zn", "4a", 0.0802, 0.6258, 0.0021], ["Se", "4a", 0.0743, 0.6182, 0.3691], ["Se", "4a", 0.0912, 0.1324, 0.3847]], "relaxed_in": "r²SCAN+rVV10", "starting_structure": "a calculated one from the Alexandria database"}, "values": {"host_band_gap_eV": 3.12, "stable_charges": [0, -1], "further_charges_may_be_stable": true, "transition_levels": [{"charges": "0/-1", "above_valence_band_eV": 0.61, "below_conduction_band_eV": 2.51, "kind": "hole localised at the defect"}], "formation_energy_with_fermi_level_at_valence_band_top_eV": {"+1": 1.19, "0": 0.95, "-1": 1.56}, "formation_energy_with_fermi_level_in_mid_gap_eV": 0.0, "growth_for_these_energies": {"favours_the_defect": "most", "chemical_potentials_from_elements_at_0_K_eV": {"Li": -2.1, "Mg": -2.88}, "in_equilibrium_with": ["the phases into which the crystal would decompose, in its place", "solid MgSe from the Materials Project", "solid Li₂Se from the Materials Project", "solid MgSe₂ from the Materials Project"]}, "unpaired_electrons": {"0": 1, "-1": 0}}, "ground_state": {"method": "r²SCAN+rVV10", "program": "our DFT code", "energy_above_hull_meV_per_atom": 24, "magnetic_order": "none"}, "notes_on_the_results": {"notes": ["Aligned by the mean electrostatic potential, HSE06's valence-band top lies 0.33 eV below r²SCAN+rVV10's, and its conduction-band bottom 0.15 eV above r²SCAN+rVV10's, whose gap is 2.64 eV with the supercell's settings. Unless it is said below, a deep level stays put while those edges move, so its depth changes by that edge's shift.", "At the level (0/−1) the hole is localised on a single Se (one with 1 Li, 1 Mg and 2 Zn neighbours). Its energy is taken from the orbital that it empties, in the distorted cell with that orbital filled, since r²SCAN would spread it out, and moves with the valence-band top from r²SCAN to HSE06. In our tests holes that spread this far over their neighbours came out 0.2 to 0.3 eV too deep in a cell of the usual size. It isn't known whether the defect can turn positive, since no starting structure put a second hole into the first one's distortion.", "At a charge of −1, it has 4 Se at 2.51 Å, where Mg had 4 Se at 2.56 Å. At a charge of 0 the defect has the localised hole. 40% of its orbital is on one Se, with 22% in all on two more Se nearby. The first Se's 2 bonds to Zn, of 2.42 Å, lengthen by 0.05 Å, its bond to Li, of 2.50 Å, lengthens by 0.23 Å, and its bond to Mg, of 2.52 Å, lengthens by 0.05 Å. The Se moves 0.19 Å relative to those neighbours.", "At a charge of +1 it or the atoms near it can rearrange, but the best such structure that was found misses being stable by 0.24 eV where it comes nearest: it has 4 Se at 2.40 to 2.56 Å, where Mg had 4 Se at 2.56 Å, and lies 0.5 Å off the site, and one Se atom has moved 1.0 Å off its site, and two Se have formed a bond of 2.43 Å.", "These energies put the crystal 24 meV per atom above its competing phases of other formulas, which is within the functional's error, so it is taken as level with them, which narrows the chemical potentials' range or fixes them.", "The following capture's numbers are only for information, and aren't settled, since the carrier is loosely trapped, and in GaN such a one's emission came out 0.8 eV too low. At a charge of 0 the defect can capture an electron from the conduction-band bottom, which frees 2.51 eV. The atoms then move, by 2.9 amu^½ Å in mass-weighted distance, and give 0.32 eV to phonons, so the emission peaks at 2.19 eV. Of that relaxation, 0.11 eV is the correction for the cell's size, mostly for the ions' polarisation beyond it. The motion and its forces are only those within the cell. By the forces that set off that motion, the phonons' mean energy is 30 meV, and so the Huang–Rhys factor is 11. That makes the band 0.23 eV wide at half its height in the cold, and 0.32 eV at 300 K. The two states' parabolas cross 3.8 eV up, which is the classical barrier to capture without light. Any error in HSE06's gap passes into these energies.", "With the Fermi level less than 1.56 eV below the conduction-band bottom its energy is below zero, so it would form until it had pushed the Fermi level back.", "Only the nearest neighbours are listed, so longer bonds may be left out. HSE06 often makes so wide a gap too narrow, by a few tenths of an eV or, in the widest, by over 2 eV, so levels may lie further from one edge or both than is given, and one just inside the true gap may be missed. The edges' error also passes into the formation energies of charged states, and of those with a shallow or localised carrier."]}, "run_times": {"this_property": ["Our DFT code, r²SCAN single point, 2 runs (16 atoms): 19 s (36 k-points) and 34 s (96 k-points) on 4 vCPUs (AMD EPYC).", "Our DFT code, r²SCAN single point with band energies (16 atoms, 36 k-points, bands at 72 k-points): 19 s on 16 vCPUs (AMD EPYC).", "Our DFT code, r²SCAN single point with band energies (16 atoms, 36 k-points, bands at 5 k-points): 22 s on 4 vCPUs (AMD EPYC).", "Our DFT code, HSE06 single point (16 atoms, 36 k-points): 2.2 min on 16 vCPUs (AMD EPYC).", "Our DFT code, r²SCAN single point with band energies (16 atoms, 54 k-points, bands at 4 k-points): 27 s on 4 vCPUs (AMD EPYC).", "Our DFT code, r²SCAN DFPT Γ-point phonons, permittivity and Born charges with their ground state (16 atoms, 48 k-points, further k-points of its own for the field's response): 2.1 min on 16 vCPUs (AMD EPYC).", "pydefect, finite-size charge corrections, 15 runs: 3 to 6 s each on 4 vCPUs (AMD EPYC), summing to 54 s.", "Its runs, timed or not, include those on the perfect crystal, and any on an element, but not those behind its hull of competing phases."]}}